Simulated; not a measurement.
{"formula": "YNb3Fe8", "space_group": "P3m1", "property": "magnetocrystalline anisotropy and orbital moments", "method": {"name": "r²SCAN with spin–orbit coupling, in the projected form, by second variation, summed by tetrahedra, without the spins' canting", "program": "dft", "known_error": "On 20 ferromagnetic metals in our tests, given their measured structures and orders, it had the measured easy direction for 16 and the anisotropy constant within a factor of two for 10, but another order can reverse its sign. r²SCAN has no unique form for spins that can tilt. On 60 random magnets with small cells, in the DFT code but with smearing, older PAW data and coarser k-meshes, the spin–orbit part in its multicollinear form, which we trust less, differed from the projected form's by a median of 21%, and had the other sign for 6."}, "notes": ["The anisotropy is for 0 K, and includes the dipolar energy. We haven't tested the orbital moments against measurements.", "An element's sites are numbered as they come in the structure.", "The remaining notes are on the crystal's structure and ground state.", "r²SCAN puts the magnetic metals Cr, Fe and Co too low in energy beside many of their compounds, so one that has been made can seem unstable, most of all where that element is among its competing phases.", "A non-collinear magnetic order, of which none was calculated, may be lower.", "r²SCAN can give a metal moments that are too large, or that the real one lacks, and can choose the wrong order."], "structure": {"cell": {"a": 4.965, "c": 8.125}, "sites": [["Y", "1a", 0, 0, 0], ["Nb", "1a", 0, 0, 0.3895], ["Nb", "1b", "1/3", "2/3", 0.4935], ["Nb", "1b", "1/3", "2/3", 0.8638], ["Fe", "1c", "2/3", "1/3", 0.4359], ["Fe", "1c", "2/3", "1/3", 0.9364], ["Fe", "3d", 0.4988, 0.5012, 0.1924], ["Fe", "3d", 0.8342, 0.1658, 0.6811]], "relaxed_in": "r²SCAN", "starting_structure": "a calculated one from the Alexandria database"}, "values": {"anisotropy_constant_MJ_per_m3": -0.46, "anisotropy_energy_meV_per_magnetic_atom": -0.062, "easy_plane_at_right_angles_to": "c", "direction_is_clear_of_the_k_point_error": true, "field_that_turns_it_out_of_the_plane_T": 1.0, "spin_magnetisation_T": 1.11, "orbital_moments_μB": {"spins along c": {"Y": -0.005, "Nb1": 0.005, "Nb2": 0.009, "Nb3": -0.016, "Fe1": 0.042, "Fe2": 0.042, "Fe3": 0.043, "Fe4": 0.044}, "spins along a": {"Y": -0.004, "Nb1": -0.005, "Nb2": 0.003, "Nb3": -0.015, "Fe1": 0.041, "Fe2": 0.047, "Fe3": 0.044, "Fe4": 0.043}}}, "ground_state": {"method": "r²SCAN", "program": "dft", "energy_above_hull_meV_per_atom": 49, "magnetic_order": "ferrimagnetic"}, "notes_on_the_results": {"notes": ["Spin–orbit coupling is added to the collinear state by second variation. In r²SCAN the spin moments within atomic spheres are Y −0.36, Nb1 −0.48, Nb2 −0.30, Nb3 −0.98, Fe1 2.66, Fe2 2.65, Fe3 2.58, Fe4 2.61 μB. The magnetic atoms are taken to be those of Fe1, Fe2, Fe3 and Fe4.", "The spins lie in the plane at right angles to c. Along c they cost 0.062 meV per magnetic atom more, so K = −0.46 MJ/m³, to within about 0.02 from the k-points and how they are summed.", "In meV per magnetic atom, the energy along a less that along c is made of −0.066 from spin–orbit coupling in second variation with smearing, +0.002 from removing the smearing and +0.002 from the dipolar fields between the atoms (without a sample's shape). Half the change in each element's spin–orbit energy is Y −0.010, Nb −0.026, Fe −0.030. That splits what two elements cause together equally between them, and would add up to the first part if second order were exact.", "Orbital moments are means over a site's atoms, projected on orthogonalised (Löwdin) atomic orbitals, in second variation, and positive where parallel to the atom's spin.", "As a magnet it has no easy axis, and so no magnetic hardness.", "The dipolar part is summed over the spin density of the run without spin–orbit coupling. It leaves out each atom's field on itself, taking an atom to be all the points that lie nearest to it.", "In its projected form, r²SCAN sees the spin density only along the direction that is being tested, so a tilt of the spins away from that direction has no exchange field. Symmetry lets the spins cant when they lie along some of these directions. The projected form leaves out the energy of that canting, which can exceed the whole anisotropy, and reverse its sign.", "The finest k-mesh has 2,304 points. The directions' energies are summed on it by tetrahedra, which have no smearing but converge more slowly with the k-mesh. The density, the spin and orbital moments and the elements' shares have a Gaussian smearing of 0.1 eV. The PAW data and the cutoff, of 561 eV, are the defaults of the DFT code."]}, "run_times": {"this_property": ["r²SCAN single point (12 atoms, 288 k-points, spin-polarised): 2.0 min on 4 vCPUs (Intel Xeon).", "NumPy and SciPy, dipolar sum over the spin density: 15 s on 4 vCPUs (Intel Xeon).", "r²SCAN single point with force-theorem magnetic anisotropy, continued from the converged state (12 atoms, 288 k-points, 2,304-point k-mesh for the non-self-consistent bands, spin-polarised): 22 min on 4 vCPUs (Intel Xeon).", "Together these used 95 vCPU-minutes."]}}